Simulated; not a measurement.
{"series": "Oxygen vacancies in amorphous In–Ga–Zn oxides with In:Ga = 2:1", "what_changes": "Zn's share of the cations, and the rate of cooling where the members' names differ in it", "about": "These values are gathered from the members' own records, and the series may have further members that aren't given here. A pair of members is compared in the methods that have both. The methods disagree on it if two put it in opposite orders, each by more than any stated margin, and it's otherwise too close to tell if one is within that margin. Signs are counted likewise. A percentage is null where the mean size is within the margin. Agreement between methods doesn't show that they're right.", "quantities": [{"quantity": "the share of sites that aren't at charge +2 with the Fermi level at the conduction edge, before any hop, in %", "methods_and_checks": ["Plane-wave PAW DFT, in periodic amorphous cells of about 72 metal atoms that a learned potential quenched and r²SCAN relaxed. r²SCAN found the structures, and the hybrids are single points there. DD-PBE0 has 1/ε∞ of exact exchange, and HISS is a double range-separated hybrid. \"HSE06, relaxed\" is no single point, but has each structure converged again in HSE06. At each charge DFT relaxed starting structures about the site, and for a full shell that stayed there a learned potential proposed more. The lowest form at the site was taken, which needn't be the lowest in the cell. Where hops were searched, it then settled, step by step, into any lower minimum that it reaches with its electrons kept, either over less than 0.2 eV or, if that minimum is no hop away, by a way no higher than its lowest hop. Values are for the settled form unless they say otherwise. A vacancy lies at that O site of the perfect film which is left over when all O are matched to those by the least movement, so it can move while trapped electrons stay on some of the same metals. An ionised one often settles at another site, and its main level then includes that move. Annealing, which wasn't done, would let an ionised one find lower sites and the glass close up further about it, and so raise its levels. A formation energy has the Fermi level at the conduction edge, counts O from ½O₂ and H from ½H₂ at rest, and has Kumagai and Oba's correction for a charge's images. A level (q/q′) is the Fermi level at which those charges tie. Levels are counted from the same method's conduction edge in the perfect cell, with its atoms at rest, so a negative one is in the gap and a positive one in the band. A site that traps nothing in r²SCAN counts as a donor in the hybrids too, in which no search was made. From each method's conduction edge, 29 levels lay on average 0.57 eV higher in r²SCAN than in the RPA with G₀W₀'s edge, and 0.40 higher in HSE06 (19 and 14% of G₀W₀'s gap). DD-PBE0's and HISS's differed from the RPA's by 2 and 5% of it (root mean squares), though their gaps are 17% wider. In a larger sample r²SCAN's offset from the RPA was about 60% greater in Ga₂O₃ than in In-rich films, and HSE06's 35% (from seven and eight levels), so both probably understate a fall in levels with Ga. Shallow forms may ionise in a larger cell, and are commonest in films with little Ga. We found no measured thermodynamic level or formation energy of this defect in an amorphous film, so those and their trends with composition are unchecked. In crystalline ZnO, each method makes the vacancy deep, with no stable +1 charge, as is observed. Its filled level's depth there was 32% (1.0 eV) less than its absorption peak's energy in HSE06, which misses our bar of 0.8 eV, and 9 to 11% less in DD-PBE0 and HISS. With no bar set, 53 neutral vacancies' filled levels in amorphous InGaZnO₄ were compared with the mean optical depths of states in two sorts of transistor, which were put down to vacancies only by comparison with DFT. On average HSE06's were 17 and 31% too shallow, DD-PBE0's 36 and 13% too deep, and HISS's within 15%. HSE06's gap of amorphous InGaZnO₄ is 21% under measured ones, and DD-PBE0's and HISS's are 8 to 9% over."], "members": [{"member": "In:Ga:Zn = 2:1:0, cooled at 10 K/ps", "note": "Of 32 sites.", "r²SCAN": 3.0, "HSE06": 9.0, "DD-PBE0": 34.0, "HISS": 38.0}, {"member": "In:Ga:Zn = 2:1:1, cooled at 10 K/ps", "note": "Of 32 sites.", "r²SCAN": 6.0, "HSE06": 19.0, "DD-PBE0": 53.0, "HISS": 50.0}, {"member": "In:Ga:Zn = 4:2:3, cooled at 10 K/ps", "note": "Of 24 sites.", "r²SCAN": 8.0, "HSE06": 29.0, "DD-PBE0": 54.0, "HISS": 50.0}, {"member": "In:Ga:Zn = 2:1:2, cooled at 10 K/ps", "note": "Of 28 sites.", "r²SCAN": 11.0, "HSE06": 18.0, "DD-PBE0": 46.0, "HISS": 32.0}, {"member": "In:Ga:Zn = 2:1:3, cooled at 10 K/ps", "note": "Of 28 sites.", "r²SCAN": 7.0, "HSE06": 21.0, "DD-PBE0": 50.0, "HISS": 43.0}], "agreement": {"margin": 14.0, "all methods": {"on_each_member's_sign": {"agree": 0, "disagree": 0, "too_close_to_tell": 5}, "on_each_pair's_order": {"agree": 0, "disagree": 0, "too_close_to_tell": 10}}, "HSE06 against r²SCAN": {"on_each_member's_sign": {"agree": 0, "disagree": 0, "too_close_to_tell": 5}, "on_each_pair's_order": {"agree": 0, "disagree": 0, "too_close_to_tell": 10}, "mean_difference": 12.2, "mean_absolute_difference_as_percent_of_the_mean_size": null, "mean_absolute_difference_in_changes_between_members_as_percent_of_their_mean_size": null}, "DD-PBE0 against r²SCAN": {"on_each_member's_sign": {"agree": 0, "disagree": 0, "too_close_to_tell": 5}, "on_each_pair's_order": {"agree": 0, "disagree": 0, "too_close_to_tell": 10}, "mean_difference": 40.4, "mean_absolute_difference_as_percent_of_the_mean_size": null, "mean_absolute_difference_in_changes_between_members_as_percent_of_their_mean_size": null}, "HISS against r²SCAN": {"on_each_member's_sign": {"agree": 0, "disagree": 0, "too_close_to_tell": 5}, "on_each_pair's_order": {"agree": 0, "disagree": 0, "too_close_to_tell": 10}, "mean_difference": 35.6, "mean_absolute_difference_as_percent_of_the_mean_size": null, "mean_absolute_difference_in_changes_between_members_as_percent_of_their_mean_size": null}}}, {"quantity": "the mean over sites of the formation energy at charge +2, in eV", "methods_and_checks": ["Plane-wave PAW DFT, in periodic amorphous cells of about 72 metal atoms that a learned potential quenched and r²SCAN relaxed. r²SCAN found the structures, and the hybrids are single points there. DD-PBE0 has 1/ε∞ of exact exchange, and HISS is a double range-separated hybrid. \"HSE06, relaxed\" is no single point, but has each structure converged again in HSE06. At each charge DFT relaxed starting structures about the site, and for a full shell that stayed there a learned potential proposed more. The lowest form at the site was taken, which needn't be the lowest in the cell. Where hops were searched, it then settled, step by step, into any lower minimum that it reaches with its electrons kept, either over less than 0.2 eV or, if that minimum is no hop away, by a way no higher than its lowest hop. Values are for the settled form unless they say otherwise. A vacancy lies at that O site of the perfect film which is left over when all O are matched to those by the least movement, so it can move while trapped electrons stay on some of the same metals. An ionised one often settles at another site, and its main level then includes that move. Annealing, which wasn't done, would let an ionised one find lower sites and the glass close up further about it, and so raise its levels. A formation energy has the Fermi level at the conduction edge, counts O from ½O₂ and H from ½H₂ at rest, and has Kumagai and Oba's correction for a charge's images. A level (q/q′) is the Fermi level at which those charges tie. Levels are counted from the same method's conduction edge in the perfect cell, with its atoms at rest, so a negative one is in the gap and a positive one in the band. A site that has no such form, as one that traps nothing, has no value. Two sites of a cell that give the same values, as where they lead to one form, count once. The methods share their sites, so they can agree on a difference that is only the sites' scatter, and the margin is only about one standard error of a difference. From each method's conduction edge, 29 levels lay on average 0.57 eV higher in r²SCAN than in the RPA with G₀W₀'s edge, and 0.40 higher in HSE06 (19 and 14% of G₀W₀'s gap). DD-PBE0's and HISS's differed from the RPA's by 2 and 5% of it (root mean squares), though their gaps are 17% wider. In a larger sample r²SCAN's offset from the RPA was about 60% greater in Ga₂O₃ than in In-rich films, and HSE06's 35% (from seven and eight levels), so both probably understate a fall in levels with Ga. Shallow forms may ionise in a larger cell, and are commonest in films with little Ga. We found no measured thermodynamic level or formation energy of this defect in an amorphous film, so those and their trends with composition are unchecked. In crystalline ZnO, each method makes the vacancy deep, with no stable +1 charge, as is observed. Its filled level's depth there was 32% (1.0 eV) less than its absorption peak's energy in HSE06, which misses our bar of 0.8 eV, and 9 to 11% less in DD-PBE0 and HISS. With no bar set, 53 neutral vacancies' filled levels in amorphous InGaZnO₄ were compared with the mean optical depths of states in two sorts of transistor, which were put down to vacancies only by comparison with DFT. On average HSE06's were 17 and 31% too shallow, DD-PBE0's 36 and 13% too deep, and HISS's within 15%. HSE06's gap of amorphous InGaZnO₄ is 21% under measured ones, and DD-PBE0's and HISS's are 8 to 9% over."], "members": [{"member": "In:Ga:Zn = 2:1:0, cooled at 10 K/ps", "note": "Over 30 of 32 sites, with a standard error of about 0.14.", "r²SCAN": 2.32, "HSE06": 2.41, "DD-PBE0": 3.1, "HISS": 3.43, "HSE06, relaxed": 2.49}, {"member": "In:Ga:Zn = 2:1:1, cooled at 10 K/ps", "note": "Over 31 of 32 sites, with a standard error of about 0.13.", "r²SCAN": 2.69, "HSE06": 2.86, "DD-PBE0": 3.63, "HISS": 3.92, "HSE06, relaxed": 2.94}, {"member": "In:Ga:Zn = 4:2:3, cooled at 10 K/ps", "note": "Over 21 of 24 sites, with a standard error of about 0.16.", "r²SCAN": 2.86, "HSE06": 3.03, "DD-PBE0": 3.79, "HISS": 4.07, "HSE06, relaxed": 3.09}, {"member": "In:Ga:Zn = 2:1:2, cooled at 10 K/ps", "note": "Over 28 of 28 sites, with a standard error of about 0.12.", "r²SCAN": 2.55, "HSE06": 2.71, "DD-PBE0": 3.45, "HISS": 3.69, "HSE06, relaxed": 2.76}, {"member": "In:Ga:Zn = 2:1:3, cooled at 10 K/ps", "note": "Over 27 of 28 sites, with a standard error of about 0.15.", "r²SCAN": 2.63, "HSE06": 2.8, "DD-PBE0": 3.51, "HISS": 3.84, "HSE06, relaxed": 2.86}], "agreement": {"margin": 0.23, "all methods": {"on_each_member's_sign": {"agree": 5, "disagree": 0}, "on_each_pair's_order": {"agree": 4, "disagree": 0, "too_close_to_tell": 6}}, "HSE06 against r²SCAN": {"on_each_member's_sign": {"agree": 5, "disagree": 0}, "on_each_pair's_order": {"agree": 4, "disagree": 0, "too_close_to_tell": 6}, "mean_difference": 0.152, "mean_absolute_difference_as_percent_of_the_mean_size": 5.8, "mean_absolute_difference_in_changes_between_members_as_percent_of_their_mean_size": 13.9}, "DD-PBE0 against r²SCAN": {"on_each_member's_sign": {"agree": 5, "disagree": 0}, "on_each_pair's_order": {"agree": 4, "disagree": 0, "too_close_to_tell": 6}, "mean_difference": 0.886, "mean_absolute_difference_as_percent_of_the_mean_size": 33.9, "mean_absolute_difference_in_changes_between_members_as_percent_of_their_mean_size": 30.3}, "HISS against r²SCAN": {"on_each_member's_sign": {"agree": 5, "disagree": 0}, "on_each_pair's_order": {"agree": 4, "disagree": 0, "too_close_to_tell": 6}, "mean_difference": 1.18, "mean_absolute_difference_as_percent_of_the_mean_size": 45.2, "mean_absolute_difference_in_changes_between_members_as_percent_of_their_mean_size": 25.4}, "HSE06, relaxed against r²SCAN": {"on_each_member's_sign": {"agree": 5, "disagree": 0}, "on_each_pair's_order": {"agree": 4, "disagree": 0, "too_close_to_tell": 6}, "mean_difference": 0.218, "mean_absolute_difference_as_percent_of_the_mean_size": 8.4, "mean_absolute_difference_in_changes_between_members_as_percent_of_their_mean_size": 14.8}}}, {"quantity": "the mean over sites of the level (+2/0) from the conduction edge, in eV", "methods_and_checks": ["Plane-wave PAW DFT, in periodic amorphous cells of about 72 metal atoms that a learned potential quenched and r²SCAN relaxed. r²SCAN found the structures, and the hybrids are single points there. DD-PBE0 has 1/ε∞ of exact exchange, and HISS is a double range-separated hybrid. \"HSE06, relaxed\" is no single point, but has each structure converged again in HSE06. At each charge DFT relaxed starting structures about the site, and for a full shell that stayed there a learned potential proposed more. The lowest form at the site was taken, which needn't be the lowest in the cell. Where hops were searched, it then settled, step by step, into any lower minimum that it reaches with its electrons kept, either over less than 0.2 eV or, if that minimum is no hop away, by a way no higher than its lowest hop. Values are for the settled form unless they say otherwise. A vacancy lies at that O site of the perfect film which is left over when all O are matched to those by the least movement, so it can move while trapped electrons stay on some of the same metals. An ionised one often settles at another site, and its main level then includes that move. Annealing, which wasn't done, would let an ionised one find lower sites and the glass close up further about it, and so raise its levels. A formation energy has the Fermi level at the conduction edge, counts O from ½O₂ and H from ½H₂ at rest, and has Kumagai and Oba's correction for a charge's images. A level (q/q′) is the Fermi level at which those charges tie. Levels are counted from the same method's conduction edge in the perfect cell, with its atoms at rest, so a negative one is in the gap and a positive one in the band. A site that has no such form, as one that traps nothing, has no value. Two sites of a cell that give the same values, as where they lead to one form, count once. The methods share their sites, so they can agree on a difference that is only the sites' scatter, and the margin is only about one standard error of a difference. From each method's conduction edge, 29 levels lay on average 0.57 eV higher in r²SCAN than in the RPA with G₀W₀'s edge, and 0.40 higher in HSE06 (19 and 14% of G₀W₀'s gap). DD-PBE0's and HISS's differed from the RPA's by 2 and 5% of it (root mean squares), though their gaps are 17% wider. In a larger sample r²SCAN's offset from the RPA was about 60% greater in Ga₂O₃ than in In-rich films, and HSE06's 35% (from seven and eight levels), so both probably understate a fall in levels with Ga. Shallow forms may ionise in a larger cell, and are commonest in films with little Ga. We found no measured thermodynamic level or formation energy of this defect in an amorphous film, so those and their trends with composition are unchecked. In crystalline ZnO, each method makes the vacancy deep, with no stable +1 charge, as is observed. Its filled level's depth there was 32% (1.0 eV) less than its absorption peak's energy in HSE06, which misses our bar of 0.8 eV, and 9 to 11% less in DD-PBE0 and HISS. With no bar set, 53 neutral vacancies' filled levels in amorphous InGaZnO₄ were compared with the mean optical depths of states in two sorts of transistor, which were put down to vacancies only by comparison with DFT. On average HSE06's were 17 and 31% too shallow, DD-PBE0's 36 and 13% too deep, and HISS's within 15%. HSE06's gap of amorphous InGaZnO₄ is 21% under measured ones, and DD-PBE0's and HISS's are 8 to 9% over."], "members": [{"member": "In:Ga:Zn = 2:1:0, cooled at 10 K/ps", "note": "Over 25 of 32 sites, with a standard error of about 0.08. It leaves out the 3 at which r²SCAN traps nothing, which probably lowers it. At 1 of the film's sites the form at charge 0 lies over 1 eV above another trap that its search found, and such sites raise the mean. At 7 of those 25 sites it rests on a form that is shallow in r²SCAN, with a filled level over the conduction edge or within 0.3 eV of it, and half or more of such forms ionised in a larger cell.", "r²SCAN": 0.65, "HSE06": 0.5, "DD-PBE0": 0.17, "HISS": 0.23, "HSE06, relaxed": 0.46}, {"member": "In:Ga:Zn = 2:1:1, cooled at 10 K/ps", "note": "Over 32 of 32 sites, with a standard error of about 0.06. At 2 of those 32 sites it rests on a form that is shallow in r²SCAN, with a filled level over the conduction edge or within 0.3 eV of it, and half or more of such forms ionised in a larger cell.", "r²SCAN": 0.47, "HSE06": 0.29, "DD-PBE0": -0.06, "HISS": 0.0, "HSE06, relaxed": 0.26}, {"member": "In:Ga:Zn = 4:2:3, cooled at 10 K/ps", "note": "Over 21 of 24 sites, with a standard error of about 0.08. It leaves out the 1 at which r²SCAN traps nothing, and so is probably too deep for the film as a whole. At 4 of those 21 sites it rests on a form that is shallow in r²SCAN, with a filled level over the conduction edge or within 0.3 eV of it, and half or more of such forms ionised in a larger cell.", "r²SCAN": 0.4, "HSE06": 0.22, "DD-PBE0": -0.14, "HISS": -0.07, "HSE06, relaxed": 0.18}, {"member": "In:Ga:Zn = 2:1:2, cooled at 10 K/ps", "note": "Over 27 of 28 sites, with a standard error of about 0.08. It leaves out the 1 at which r²SCAN traps nothing, and so is probably too deep for the film as a whole. At 5 of those 27 sites it rests on a form that is shallow in r²SCAN, with a filled level over the conduction edge or within 0.3 eV of it, and half or more of such forms ionised in a larger cell.", "r²SCAN": 0.56, "HSE06": 0.38, "DD-PBE0": 0.03, "HISS": 0.11, "HSE06, relaxed": 0.35}, {"member": "In:Ga:Zn = 2:1:3, cooled at 10 K/ps", "note": "Over 27 of 28 sites, with a standard error of about 0.08. It leaves out the 1 at which r²SCAN traps nothing, and so is probably too deep for the film as a whole. At 7 of those 27 sites it rests on a form that is shallow in r²SCAN, with a filled level over the conduction edge or within 0.3 eV of it, and half or more of such forms ionised in a larger cell.", "r²SCAN": 0.51, "HSE06": 0.32, "DD-PBE0": -0.02, "HISS": 0.02, "HSE06, relaxed": 0.28}], "agreement": {"margin": 0.12, "all methods": {"on_each_member's_sign": {"agree": 1, "disagree": 1, "too_close_to_tell": 3}, "on_each_pair's_order": {"agree": 4, "disagree": 0, "too_close_to_tell": 6}}, "HSE06 against r²SCAN": {"on_each_member's_sign": {"agree": 5, "disagree": 0}, "on_each_pair's_order": {"agree": 4, "disagree": 0, "too_close_to_tell": 6}, "mean_difference": -0.176, "mean_absolute_difference_as_percent_of_the_mean_size": 34.0, "mean_absolute_difference_in_changes_between_members_as_percent_of_their_mean_size": null}, "DD-PBE0 against r²SCAN": {"on_each_member's_sign": {"agree": 1, "disagree": 1, "too_close_to_tell": 3}, "on_each_pair's_order": {"agree": 4, "disagree": 0, "too_close_to_tell": 6}, "mean_difference": -0.522, "mean_absolute_difference_as_percent_of_the_mean_size": 100.8, "mean_absolute_difference_in_changes_between_members_as_percent_of_their_mean_size": null}, "HISS against r²SCAN": {"on_each_member's_sign": {"agree": 1, "disagree": 0, "too_close_to_tell": 4}, "on_each_pair's_order": {"agree": 4, "disagree": 0, "too_close_to_tell": 6}, "mean_difference": -0.46, "mean_absolute_difference_as_percent_of_the_mean_size": 88.8, "mean_absolute_difference_in_changes_between_members_as_percent_of_their_mean_size": null}, "HSE06, relaxed against r²SCAN": {"on_each_member's_sign": {"agree": 5, "disagree": 0}, "on_each_pair's_order": {"agree": 4, "disagree": 0, "too_close_to_tell": 6}, "mean_difference": -0.212, "mean_absolute_difference_as_percent_of_the_mean_size": 40.9, "mean_absolute_difference_in_changes_between_members_as_percent_of_their_mean_size": null}}}, {"quantity": "the mean over sites of the level (+2/0) from the conduction edge once each charge has made the most downhill of its lowest few hops, if any, in eV", "methods_and_checks": ["Plane-wave PAW DFT, in periodic amorphous cells of about 72 metal atoms that a learned potential quenched and r²SCAN relaxed. r²SCAN found the structures, and the hybrids are single points there. DD-PBE0 has 1/ε∞ of exact exchange, and HISS is a double range-separated hybrid. \"HSE06, relaxed\" is no single point, but has each structure converged again in HSE06. At each charge DFT relaxed starting structures about the site, and for a full shell that stayed there a learned potential proposed more. The lowest form at the site was taken, which needn't be the lowest in the cell. Where hops were searched, it then settled, step by step, into any lower minimum that it reaches with its electrons kept, either over less than 0.2 eV or, if that minimum is no hop away, by a way no higher than its lowest hop. Values are for the settled form unless they say otherwise. A vacancy lies at that O site of the perfect film which is left over when all O are matched to those by the least movement, so it can move while trapped electrons stay on some of the same metals. An ionised one often settles at another site, and its main level then includes that move. Annealing, which wasn't done, would let an ionised one find lower sites and the glass close up further about it, and so raise its levels. A formation energy has the Fermi level at the conduction edge, counts O from ½O₂ and H from ½H₂ at rest, and has Kumagai and Oba's correction for a charge's images. A level (q/q′) is the Fermi level at which those charges tie. Levels are counted from the same method's conduction edge in the perfect cell, with its atoms at rest, so a negative one is in the gap and a positive one in the band. A site that has no such form, as one that traps nothing, has no value. Two sites of a cell that give the same values, as where they lead to one form, count once. The methods share their sites, so they can agree on a difference that is only the sites' scatter, and the margin is only about one standard error of a difference. From each method's conduction edge, 29 levels lay on average 0.57 eV higher in r²SCAN than in the RPA with G₀W₀'s edge, and 0.40 higher in HSE06 (19 and 14% of G₀W₀'s gap). DD-PBE0's and HISS's differed from the RPA's by 2 and 5% of it (root mean squares), though their gaps are 17% wider. In a larger sample r²SCAN's offset from the RPA was about 60% greater in Ga₂O₃ than in In-rich films, and HSE06's 35% (from seven and eight levels), so both probably understate a fall in levels with Ga. Shallow forms may ionise in a larger cell, and are commonest in films with little Ga. We found no measured thermodynamic level or formation energy of this defect in an amorphous film, so those and their trends with composition are unchecked. In crystalline ZnO, each method makes the vacancy deep, with no stable +1 charge, as is observed. Its filled level's depth there was 32% (1.0 eV) less than its absorption peak's energy in HSE06, which misses our bar of 0.8 eV, and 9 to 11% less in DD-PBE0 and HISS. With no bar set, 53 neutral vacancies' filled levels in amorphous InGaZnO₄ were compared with the mean optical depths of states in two sorts of transistor, which were put down to vacancies only by comparison with DFT. On average HSE06's were 17 and 31% too shallow, DD-PBE0's 36 and 13% too deep, and HISS's within 15%. HSE06's gap of amorphous InGaZnO₄ is 21% under measured ones, and DD-PBE0's and HISS's are 8 to 9% over."], "members": [{"member": "In:Ga:Zn = 2:1:0, cooled at 10 K/ps", "note": "Over 24 of 32 sites, with a standard error of about 0.06. It leaves out the 3 at which r²SCAN traps nothing, which probably lowers it. At 1 of the film's sites the form at charge 0 lies over 1 eV above another trap that its search found, and such sites raise the mean. At 7 of those 24 sites it rests on a form that is shallow in r²SCAN, with a filled level over the conduction edge or within 0.3 eV of it, and half or more of such forms ionised in a larger cell.", "r²SCAN": 0.79, "HSE06": 0.64, "DD-PBE0": 0.31, "HISS": 0.36, "HSE06, relaxed": 0.6}, {"member": "In:Ga:Zn = 2:1:1, cooled at 10 K/ps", "note": "Over 30 of 32 sites, with a standard error of about 0.05. At 2 of those 30 sites it rests on a form that is shallow in r²SCAN, with a filled level over the conduction edge or within 0.3 eV of it, and half or more of such forms ionised in a larger cell.", "r²SCAN": 0.6, "HSE06": 0.42, "DD-PBE0": 0.07, "HISS": 0.14, "HSE06, relaxed": 0.38}, {"member": "In:Ga:Zn = 4:2:3, cooled at 10 K/ps", "note": "Over 23 of 24 sites, with a standard error of about 0.07. It leaves out the 1 at which r²SCAN traps nothing, and so is probably too deep for the film as a whole. At 5 of those 23 sites it rests on a form that is shallow in r²SCAN, with a filled level over the conduction edge or within 0.3 eV of it, and half or more of such forms ionised in a larger cell.", "r²SCAN": 0.6, "HSE06": 0.42, "DD-PBE0": 0.06, "HISS": 0.14, "HSE06, relaxed": 0.38}, {"member": "In:Ga:Zn = 2:1:2, cooled at 10 K/ps", "note": "Over 24 of 28 sites, with a standard error of about 0.07. It leaves out the 1 at which r²SCAN traps nothing, and so is probably too deep for the film as a whole. At 3 of those 24 sites it rests on a form that is shallow in r²SCAN, with a filled level over the conduction edge or within 0.3 eV of it, and half or more of such forms ionised in a larger cell.", "r²SCAN": 0.68, "HSE06": 0.5, "DD-PBE0": 0.15, "HISS": 0.23, "HSE06, relaxed": 0.47}, {"member": "In:Ga:Zn = 2:1:3, cooled at 10 K/ps", "note": "Over 26 of 28 sites, with a standard error of about 0.06. It leaves out the 1 at which r²SCAN traps nothing, and so is probably too deep for the film as a whole. At 6 of those 26 sites it rests on a form that is shallow in r²SCAN, with a filled level over the conduction edge or within 0.3 eV of it, and half or more of such forms ionised in a larger cell.", "r²SCAN": 0.72, "HSE06": 0.54, "DD-PBE0": 0.21, "HISS": 0.27, "HSE06, relaxed": 0.5}], "agreement": {"margin": 0.1, "all methods": {"on_each_member's_sign": {"agree": 3, "disagree": 0, "too_close_to_tell": 2}, "on_each_pair's_order": {"agree": 5, "disagree": 0, "too_close_to_tell": 5}}, "HSE06 against r²SCAN": {"on_each_member's_sign": {"agree": 5, "disagree": 0}, "on_each_pair's_order": {"agree": 5, "disagree": 0, "too_close_to_tell": 5}, "mean_difference": -0.174, "mean_absolute_difference_as_percent_of_the_mean_size": 25.7, "mean_absolute_difference_in_changes_between_members_as_percent_of_their_mean_size": 12.0}, "DD-PBE0 against r²SCAN": {"on_each_member's_sign": {"agree": 3, "disagree": 0, "too_close_to_tell": 2}, "on_each_pair's_order": {"agree": 5, "disagree": 0, "too_close_to_tell": 5}, "mean_difference": -0.518, "mean_absolute_difference_as_percent_of_the_mean_size": 76.4, "mean_absolute_difference_in_changes_between_members_as_percent_of_their_mean_size": 28.0}, "HISS against r²SCAN": {"on_each_member's_sign": {"agree": 5, "disagree": 0}, "on_each_pair's_order": {"agree": 5, "disagree": 0, "too_close_to_tell": 5}, "mean_difference": -0.45, "mean_absolute_difference_as_percent_of_the_mean_size": 66.4, "mean_absolute_difference_in_changes_between_members_as_percent_of_their_mean_size": 14.0}, "HSE06, relaxed against r²SCAN": {"on_each_member's_sign": {"agree": 5, "disagree": 0}, "on_each_pair's_order": {"agree": 5, "disagree": 0, "too_close_to_tell": 5}, "mean_difference": -0.212, "mean_absolute_difference_as_percent_of_the_mean_size": 31.3, "mean_absolute_difference_in_changes_between_members_as_percent_of_their_mean_size": 14.0}}}, {"quantity": "the mean over sites of the level (+2/0) from the conduction edge with both charges at the chosen site, before any settling elsewhere, in eV", "methods_and_checks": ["Plane-wave PAW DFT, in periodic amorphous cells of about 72 metal atoms that a learned potential quenched and r²SCAN relaxed. r²SCAN found the structures, and the hybrids are single points there. DD-PBE0 has 1/ε∞ of exact exchange, and HISS is a double range-separated hybrid. \"HSE06, relaxed\" is no single point, but has each structure converged again in HSE06. At each charge DFT relaxed starting structures about the site, and for a full shell that stayed there a learned potential proposed more. The lowest form at the site was taken, which needn't be the lowest in the cell. Where hops were searched, it then settled, step by step, into any lower minimum that it reaches with its electrons kept, either over less than 0.2 eV or, if that minimum is no hop away, by a way no higher than its lowest hop. Values are for the settled form unless they say otherwise. A vacancy lies at that O site of the perfect film which is left over when all O are matched to those by the least movement, so it can move while trapped electrons stay on some of the same metals. An ionised one often settles at another site, and its main level then includes that move. Annealing, which wasn't done, would let an ionised one find lower sites and the glass close up further about it, and so raise its levels. A formation energy has the Fermi level at the conduction edge, counts O from ½O₂ and H from ½H₂ at rest, and has Kumagai and Oba's correction for a charge's images. A level (q/q′) is the Fermi level at which those charges tie. Levels are counted from the same method's conduction edge in the perfect cell, with its atoms at rest, so a negative one is in the gap and a positive one in the band. A site that has no such form, as one that traps nothing, has no value. Two sites of a cell that give the same values, as where they lead to one form, count once. The methods share their sites, so they can agree on a difference that is only the sites' scatter, and the margin is only about one standard error of a difference. From each method's conduction edge, 29 levels lay on average 0.57 eV higher in r²SCAN than in the RPA with G₀W₀'s edge, and 0.40 higher in HSE06 (19 and 14% of G₀W₀'s gap). DD-PBE0's and HISS's differed from the RPA's by 2 and 5% of it (root mean squares), though their gaps are 17% wider. In a larger sample r²SCAN's offset from the RPA was about 60% greater in Ga₂O₃ than in In-rich films, and HSE06's 35% (from seven and eight levels), so both probably understate a fall in levels with Ga. Shallow forms may ionise in a larger cell, and are commonest in films with little Ga. We found no measured thermodynamic level or formation energy of this defect in an amorphous film, so those and their trends with composition are unchecked. In crystalline ZnO, each method makes the vacancy deep, with no stable +1 charge, as is observed. Its filled level's depth there was 32% (1.0 eV) less than its absorption peak's energy in HSE06, which misses our bar of 0.8 eV, and 9 to 11% less in DD-PBE0 and HISS. With no bar set, 53 neutral vacancies' filled levels in amorphous InGaZnO₄ were compared with the mean optical depths of states in two sorts of transistor, which were put down to vacancies only by comparison with DFT. On average HSE06's were 17 and 31% too shallow, DD-PBE0's 36 and 13% too deep, and HISS's within 15%. HSE06's gap of amorphous InGaZnO₄ is 21% under measured ones, and DD-PBE0's and HISS's are 8 to 9% over."], "members": [{"member": "In:Ga:Zn = 2:1:0, cooled at 10 K/ps", "note": "Over 29 of 32 sites, with a standard error of about 0.06. It leaves out the 3 at which r²SCAN traps nothing, which probably lowers it. At 1 of the film's sites the form at charge 0 lies over 1 eV above another trap that its search found, and such sites raise the mean. At 8 of those 29 sites it rests on a form that is shallow in r²SCAN, with a filled level over the conduction edge or within 0.3 eV of it, and half or more of such forms ionised in a larger cell.", "r²SCAN": 0.41, "HSE06": 0.25, "DD-PBE0": -0.08, "HISS": -0.05}, {"member": "In:Ga:Zn = 2:1:1, cooled at 10 K/ps", "note": "Over 30 of 32 sites, with a standard error of about 0.06. At 2 of those 30 sites it rests on a form that is shallow in r²SCAN, with a filled level over the conduction edge or within 0.3 eV of it, and half or more of such forms ionised in a larger cell.", "r²SCAN": 0.2, "HSE06": 0.01, "DD-PBE0": -0.35, "HISS": -0.32, "HSE06, relaxed": -0.03}, {"member": "In:Ga:Zn = 4:2:3, cooled at 10 K/ps", "note": "Over 22 of 24 sites, with a standard error of about 0.06. It leaves out the 1 at which r²SCAN traps nothing, and so is probably too deep for the film as a whole. At 5 of those 22 sites it rests on a form that is shallow in r²SCAN, with a filled level over the conduction edge or within 0.3 eV of it, and half or more of such forms ionised in a larger cell.", "r²SCAN": 0.18, "HSE06": -0.02, "DD-PBE0": -0.38, "HISS": -0.35}, {"member": "In:Ga:Zn = 2:1:2, cooled at 10 K/ps", "note": "Over 24 of 28 sites, with a standard error of about 0.06. It leaves out the 1 at which r²SCAN traps nothing, and so is probably too deep for the film as a whole. At 5 of those 24 sites it rests on a form that is shallow in r²SCAN, with a filled level over the conduction edge or within 0.3 eV of it, and half or more of such forms ionised in a larger cell.", "r²SCAN": 0.18, "HSE06": -0.01, "DD-PBE0": -0.36, "HISS": -0.31, "HSE06, relaxed": -0.04}, {"member": "In:Ga:Zn = 2:1:3, cooled at 10 K/ps", "note": "Over 25 of 28 sites, with a standard error of about 0.06. It leaves out the 1 at which r²SCAN traps nothing, and so is probably too deep for the film as a whole. At 6 of those 25 sites it rests on a form that is shallow in r²SCAN, with a filled level over the conduction edge or within 0.3 eV of it, and half or more of such forms ionised in a larger cell.", "r²SCAN": 0.25, "HSE06": 0.05, "DD-PBE0": -0.28, "HISS": -0.24, "HSE06, relaxed": 0.02}], "agreement": {"margin": 0.09, "all methods": {"on_each_member's_sign": {"agree": 0, "disagree": 4, "too_close_to_tell": 1}, "on_each_pair's_order": {"agree": 4, "disagree": 0, "too_close_to_tell": 6}}, "HSE06 against r²SCAN": {"on_each_member's_sign": {"agree": 1, "disagree": 0, "too_close_to_tell": 4}, "on_each_pair's_order": {"agree": 4, "disagree": 0, "too_close_to_tell": 6}, "mean_difference": -0.188, "mean_absolute_difference_as_percent_of_the_mean_size": 77.0, "mean_absolute_difference_in_changes_between_members_as_percent_of_their_mean_size": 17.0}, "DD-PBE0 against r²SCAN": {"on_each_member's_sign": {"agree": 0, "disagree": 4, "too_close_to_tell": 1}, "on_each_pair's_order": {"agree": 4, "disagree": 0, "too_close_to_tell": 6}, "mean_difference": -0.534, "mean_absolute_difference_as_percent_of_the_mean_size": 218.9, "mean_absolute_difference_in_changes_between_members_as_percent_of_their_mean_size": 30.2}, "HISS against r²SCAN": {"on_each_member's_sign": {"agree": 0, "disagree": 4, "too_close_to_tell": 1}, "on_each_pair's_order": {"agree": 4, "disagree": 0, "too_close_to_tell": 6}, "mean_difference": -0.498, "mean_absolute_difference_as_percent_of_the_mean_size": 204.1, "mean_absolute_difference_in_changes_between_members_as_percent_of_their_mean_size": 32.1}, "HSE06, relaxed against r²SCAN": {"on_each_member's_sign": {"agree": 0, "disagree": 0, "too_close_to_tell": 3}, "on_each_pair's_order": {"agree": 0, "disagree": 0, "too_close_to_tell": 3}, "mean_difference": -0.227, "mean_absolute_difference_as_percent_of_the_mean_size": 107.9, "mean_absolute_difference_in_changes_between_members_as_percent_of_their_mean_size": null}}}, {"quantity": "the mean over sites of the formation energy at charge 0, in eV", "methods_and_checks": ["Plane-wave PAW DFT, in periodic amorphous cells of about 72 metal atoms that a learned potential quenched and r²SCAN relaxed. r²SCAN found the structures, and the hybrids are single points there. DD-PBE0 has 1/ε∞ of exact exchange, and HISS is a double range-separated hybrid. \"HSE06, relaxed\" is no single point, but has each structure converged again in HSE06. At each charge DFT relaxed starting structures about the site, and for a full shell that stayed there a learned potential proposed more. The lowest form at the site was taken, which needn't be the lowest in the cell. Where hops were searched, it then settled, step by step, into any lower minimum that it reaches with its electrons kept, either over less than 0.2 eV or, if that minimum is no hop away, by a way no higher than its lowest hop. Values are for the settled form unless they say otherwise. A vacancy lies at that O site of the perfect film which is left over when all O are matched to those by the least movement, so it can move while trapped electrons stay on some of the same metals. An ionised one often settles at another site, and its main level then includes that move. Annealing, which wasn't done, would let an ionised one find lower sites and the glass close up further about it, and so raise its levels. A formation energy has the Fermi level at the conduction edge, counts O from ½O₂ and H from ½H₂ at rest, and has Kumagai and Oba's correction for a charge's images. A level (q/q′) is the Fermi level at which those charges tie. Levels are counted from the same method's conduction edge in the perfect cell, with its atoms at rest, so a negative one is in the gap and a positive one in the band. A site that has no such form, as one that traps nothing, has no value. Two sites of a cell that give the same values, as where they lead to one form, count once. The methods share their sites, so they can agree on a difference that is only the sites' scatter, and the margin is only about one standard error of a difference. From each method's conduction edge, 29 levels lay on average 0.57 eV higher in r²SCAN than in the RPA with G₀W₀'s edge, and 0.40 higher in HSE06 (19 and 14% of G₀W₀'s gap). DD-PBE0's and HISS's differed from the RPA's by 2 and 5% of it (root mean squares), though their gaps are 17% wider. In a larger sample r²SCAN's offset from the RPA was about 60% greater in Ga₂O₃ than in In-rich films, and HSE06's 35% (from seven and eight levels), so both probably understate a fall in levels with Ga. Shallow forms may ionise in a larger cell, and are commonest in films with little Ga. We found no measured thermodynamic level or formation energy of this defect in an amorphous film, so those and their trends with composition are unchecked. In crystalline ZnO, each method makes the vacancy deep, with no stable +1 charge, as is observed. Its filled level's depth there was 32% (1.0 eV) less than its absorption peak's energy in HSE06, which misses our bar of 0.8 eV, and 9 to 11% less in DD-PBE0 and HISS. With no bar set, 53 neutral vacancies' filled levels in amorphous InGaZnO₄ were compared with the mean optical depths of states in two sorts of transistor, which were put down to vacancies only by comparison with DFT. On average HSE06's were 17 and 31% too shallow, DD-PBE0's 36 and 13% too deep, and HISS's within 15%. HSE06's gap of amorphous InGaZnO₄ is 21% under measured ones, and DD-PBE0's and HISS's are 8 to 9% over."], "members": [{"member": "In:Ga:Zn = 2:1:0, cooled at 10 K/ps", "note": "Over 27 of 32 sites, with a standard error of about 0.09. At 1 of the film's sites the form at charge 0 lies over 1 eV above another trap that its search found, and such sites raise the mean. At 7 of those 27 sites it rests on a form that is shallow in r²SCAN, with a filled level over the conduction edge or within 0.3 eV of it, and half or more of such forms ionised in a larger cell.", "r²SCAN": 3.72, "HSE06": 3.51, "DD-PBE0": 3.55, "HISS": 3.98, "HSE06, relaxed": 3.51}, {"member": "In:Ga:Zn = 2:1:1, cooled at 10 K/ps", "note": "Over 32 of 32 sites, with a standard error of about 0.07. At 2 of those 32 sites it rests on a form that is shallow in r²SCAN, with a filled level over the conduction edge or within 0.3 eV of it, and half or more of such forms ionised in a larger cell.", "r²SCAN": 3.62, "HSE06": 3.44, "DD-PBE0": 3.49, "HISS": 3.9, "HSE06, relaxed": 3.44}, {"member": "In:Ga:Zn = 4:2:3, cooled at 10 K/ps", "note": "Over 23 of 24 sites, with a standard error of about 0.07. At 5 of those 23 sites it rests on a form that is shallow in r²SCAN, with a filled level over the conduction edge or within 0.3 eV of it, and half or more of such forms ionised in a larger cell.", "r²SCAN": 3.64, "HSE06": 3.44, "DD-PBE0": 3.5, "HISS": 3.92, "HSE06, relaxed": 3.43}, {"member": "In:Ga:Zn = 2:1:2, cooled at 10 K/ps", "note": "Over 27 of 28 sites, with a standard error of about 0.07. At 5 of those 27 sites it rests on a form that is shallow in r²SCAN, with a filled level over the conduction edge or within 0.3 eV of it, and half or more of such forms ionised in a larger cell.", "r²SCAN": 3.67, "HSE06": 3.47, "DD-PBE0": 3.51, "HISS": 3.9, "HSE06, relaxed": 3.46}, {"member": "In:Ga:Zn = 2:1:3, cooled at 10 K/ps", "note": "Over 27 of 28 sites, with a standard error of about 0.08. At 7 of those 27 sites it rests on a form that is shallow in r²SCAN, with a filled level over the conduction edge or within 0.3 eV of it, and half or more of such forms ionised in a larger cell.", "r²SCAN": 3.63, "HSE06": 3.41, "DD-PBE0": 3.45, "HISS": 3.86, "HSE06, relaxed": 3.4}], "agreement": {"margin": 0.13, "all methods": {"on_each_member's_sign": {"agree": 5, "disagree": 0}, "on_each_pair's_order": {"agree": 0, "disagree": 0, "too_close_to_tell": 10}}, "HSE06 against r²SCAN": {"on_each_member's_sign": {"agree": 5, "disagree": 0}, "on_each_pair's_order": {"agree": 0, "disagree": 0, "too_close_to_tell": 10}, "mean_difference": -0.202, "mean_absolute_difference_as_percent_of_the_mean_size": 5.5, "mean_absolute_difference_in_changes_between_members_as_percent_of_their_mean_size": null}, "DD-PBE0 against r²SCAN": {"on_each_member's_sign": {"agree": 5, "disagree": 0}, "on_each_pair's_order": {"agree": 0, "disagree": 0, "too_close_to_tell": 10}, "mean_difference": -0.156, "mean_absolute_difference_as_percent_of_the_mean_size": 4.3, "mean_absolute_difference_in_changes_between_members_as_percent_of_their_mean_size": null}, "HISS against r²SCAN": {"on_each_member's_sign": {"agree": 5, "disagree": 0}, "on_each_pair's_order": {"agree": 0, "disagree": 0, "too_close_to_tell": 10}, "mean_difference": 0.256, "mean_absolute_difference_as_percent_of_the_mean_size": 7.0, "mean_absolute_difference_in_changes_between_members_as_percent_of_their_mean_size": null}, "HSE06, relaxed against r²SCAN": {"on_each_member's_sign": {"agree": 5, "disagree": 0}, "on_each_pair's_order": {"agree": 0, "disagree": 0, "too_close_to_tell": 10}, "mean_difference": -0.208, "mean_absolute_difference_as_percent_of_the_mean_size": 5.7, "mean_absolute_difference_in_changes_between_members_as_percent_of_their_mean_size": null}}}, {"quantity": "the mean over sites of the trapped electrons' Kohn–Sham level, where it's the highest filled one, at charge 0, from the conduction edge, in eV", "methods_and_checks": ["Plane-wave PAW DFT, in periodic amorphous cells of about 72 metal atoms that a learned potential quenched and r²SCAN relaxed. r²SCAN found the structures, and the hybrids are single points there. DD-PBE0 has 1/ε∞ of exact exchange, and HISS is a double range-separated hybrid. \"HSE06, relaxed\" is no single point, but has each structure converged again in HSE06. At each charge DFT relaxed starting structures about the site, and for a full shell that stayed there a learned potential proposed more. The lowest form at the site was taken, which needn't be the lowest in the cell. Where hops were searched, it then settled, step by step, into any lower minimum that it reaches with its electrons kept, either over less than 0.2 eV or, if that minimum is no hop away, by a way no higher than its lowest hop. Values are for the settled form unless they say otherwise. A vacancy lies at that O site of the perfect film which is left over when all O are matched to those by the least movement, so it can move while trapped electrons stay on some of the same metals. An ionised one often settles at another site, and its main level then includes that move. Annealing, which wasn't done, would let an ionised one find lower sites and the glass close up further about it, and so raise its levels. A formation energy has the Fermi level at the conduction edge, counts O from ½O₂ and H from ½H₂ at rest, and has Kumagai and Oba's correction for a charge's images. A level (q/q′) is the Fermi level at which those charges tie. Levels are counted from the same method's conduction edge in the perfect cell, with its atoms at rest, so a negative one is in the gap and a positive one in the band. A site that has no such form, as one that traps nothing, has no value. Two sites of a cell that give the same values, as where they lead to one form, count once. The methods share their sites, so they can agree on a difference that is only the sites' scatter, and the margin is only about one standard error of a difference. From each method's conduction edge, 29 levels lay on average 0.57 eV higher in r²SCAN than in the RPA with G₀W₀'s edge, and 0.40 higher in HSE06 (19 and 14% of G₀W₀'s gap). DD-PBE0's and HISS's differed from the RPA's by 2 and 5% of it (root mean squares), though their gaps are 17% wider. In a larger sample r²SCAN's offset from the RPA was about 60% greater in Ga₂O₃ than in In-rich films, and HSE06's 35% (from seven and eight levels), so both probably understate a fall in levels with Ga. Shallow forms may ionise in a larger cell, and are commonest in films with little Ga. We found no measured thermodynamic level or formation energy of this defect in an amorphous film, so those and their trends with composition are unchecked. In crystalline ZnO, each method makes the vacancy deep, with no stable +1 charge, as is observed. Its filled level's depth there was 32% (1.0 eV) less than its absorption peak's energy in HSE06, which misses our bar of 0.8 eV, and 9 to 11% less in DD-PBE0 and HISS. With no bar set, 53 neutral vacancies' filled levels in amorphous InGaZnO₄ were compared with the mean optical depths of states in two sorts of transistor, which were put down to vacancies only by comparison with DFT. On average HSE06's were 17 and 31% too shallow, DD-PBE0's 36 and 13% too deep, and HISS's within 15%. HSE06's gap of amorphous InGaZnO₄ is 21% under measured ones, and DD-PBE0's and HISS's are 8 to 9% over."], "members": [{"member": "In:Ga:Zn = 2:1:0, cooled at 10 K/ps", "note": "Over 27 of 32 sites, with a standard error of about 0.07. It leaves out any site whose level is buried in the valence band in one of these methods, and so may be too shallow. At 7 of those 27 sites it rests on a form that is shallow in r²SCAN, with a filled level over the conduction edge or within 0.3 eV of it, and half or more of such forms ionised in a larger cell.", "r²SCAN": -0.52, "HSE06": -1.02, "DD-PBE0": -1.73, "HISS": -1.51, "HSE06, relaxed": -1.16}, {"member": "In:Ga:Zn = 2:1:1, cooled at 10 K/ps", "note": "Over 31 of 32 sites, with a standard error of about 0.06. It leaves out any site whose level is buried in the valence band in one of these methods, and so may be too shallow. At 2 of those 31 sites it rests on a form that is shallow in r²SCAN, with a filled level over the conduction edge or within 0.3 eV of it, and half or more of such forms ionised in a larger cell.", "r²SCAN": -0.69, "HSE06": -1.27, "DD-PBE0": -2.05, "HISS": -1.8, "HSE06, relaxed": -1.35}, {"member": "In:Ga:Zn = 4:2:3, cooled at 10 K/ps", "note": "Over 22 of 24 sites, with a standard error of about 0.08. It leaves out any site whose level is buried in the valence band in one of these methods, and so may be too shallow. At 5 of those 22 sites it rests on a form that is shallow in r²SCAN, with a filled level over the conduction edge or within 0.3 eV of it, and half or more of such forms ionised in a larger cell.", "r²SCAN": -0.52, "HSE06": -1.07, "DD-PBE0": -1.84, "HISS": -1.55, "HSE06, relaxed": -1.19}, {"member": "In:Ga:Zn = 2:1:2, cooled at 10 K/ps", "note": "Over 26 of 28 sites, with a standard error of about 0.07. It leaves out any site whose level is buried in the valence band in one of these methods, and so may be too shallow. At 5 of those 26 sites it rests on a form that is shallow in r²SCAN, with a filled level over the conduction edge or within 0.3 eV of it, and half or more of such forms ionised in a larger cell.", "r²SCAN": -0.61, "HSE06": -1.18, "DD-PBE0": -1.94, "HISS": -1.7, "HSE06, relaxed": -1.26}, {"member": "In:Ga:Zn = 2:1:3, cooled at 10 K/ps", "note": "Over 27 of 28 sites, with a standard error of about 0.07. It leaves out any site whose level is buried in the valence band in one of these methods, and so may be too shallow. At 7 of those 27 sites it rests on a form that is shallow in r²SCAN, with a filled level over the conduction edge or within 0.3 eV of it, and half or more of such forms ionised in a larger cell.", "r²SCAN": -0.49, "HSE06": -1.04, "DD-PBE0": -1.75, "HISS": -1.51, "HSE06, relaxed": -1.13}], "agreement": {"margin": 0.11, "all methods": {"on_each_member's_sign": {"agree": 5, "disagree": 0}, "on_each_pair's_order": {"agree": 4, "disagree": 0, "too_close_to_tell": 6}}, "HSE06 against r²SCAN": {"on_each_member's_sign": {"agree": 5, "disagree": 0}, "on_each_pair's_order": {"agree": 4, "disagree": 0, "too_close_to_tell": 6}, "mean_difference": -0.55, "mean_absolute_difference_as_percent_of_the_mean_size": 97.2, "mean_absolute_difference_in_changes_between_members_as_percent_of_their_mean_size": null}, "DD-PBE0 against r²SCAN": {"on_each_member's_sign": {"agree": 5, "disagree": 0}, "on_each_pair's_order": {"agree": 4, "disagree": 0, "too_close_to_tell": 6}, "mean_difference": -1.3, "mean_absolute_difference_as_percent_of_the_mean_size": 229.0, "mean_absolute_difference_in_changes_between_members_as_percent_of_their_mean_size": null}, "HISS against r²SCAN": {"on_each_member's_sign": {"agree": 5, "disagree": 0}, "on_each_pair's_order": {"agree": 4, "disagree": 0, "too_close_to_tell": 6}, "mean_difference": -1.05, "mean_absolute_difference_as_percent_of_the_mean_size": 185.2, "mean_absolute_difference_in_changes_between_members_as_percent_of_their_mean_size": null}, "HSE06, relaxed against r²SCAN": {"on_each_member's_sign": {"agree": 5, "disagree": 0}, "on_each_pair's_order": {"agree": 4, "disagree": 0, "too_close_to_tell": 6}, "mean_difference": -0.652, "mean_absolute_difference_as_percent_of_the_mean_size": 115.2, "mean_absolute_difference_in_changes_between_members_as_percent_of_their_mean_size": null}}}, {"quantity": "the mean over sites of the barrier of the lowest hop found at charge +2 (the vacancy moves), in eV", "methods_and_checks": ["Plane-wave PAW DFT, in periodic amorphous cells of about 72 metal atoms that a learned potential quenched and r²SCAN relaxed. r²SCAN found the structures, and the hybrids are single points there. DD-PBE0 has 1/ε∞ of exact exchange, and HISS is a double range-separated hybrid. \"HSE06, relaxed\" is no single point, but has each structure converged again in HSE06. At each charge DFT relaxed starting structures about the site, and for a full shell that stayed there a learned potential proposed more. The lowest form at the site was taken, which needn't be the lowest in the cell. Where hops were searched, it then settled, step by step, into any lower minimum that it reaches with its electrons kept, either over less than 0.2 eV or, if that minimum is no hop away, by a way no higher than its lowest hop. Values are for the settled form unless they say otherwise. A vacancy lies at that O site of the perfect film which is left over when all O are matched to those by the least movement, so it can move while trapped electrons stay on some of the same metals. An ionised one often settles at another site, and its main level then includes that move. Annealing, which wasn't done, would let an ionised one find lower sites and the glass close up further about it, and so raise its levels. A hop moves an O or H by over 1.5 Å to another site, or changes what an H is bonded to. It keeps any trapped electrons at every minimum and saddle on its way, and in r²SCAN has a barrier back of at least 0.15 eV. Its barrier is r²SCAN's highest saddle over the start, with no zero-point energy or correction for images. Where it has several, those within 0.1 eV of that one were tested too, and some lower ones, as where its prefactor is large. Its rate adds the waiting time over any of them that lengthens the wait by a quarter or more in some method. An untested one may still be the slowest. A rate is along that one way, and counts no time in any minimum but the start. A hop's end may fall further. A single hop may be undone, so these aren't the activation energies of diffusion. A hop is a site's lowest of its sort in r²SCAN, even where the defect would sooner ionise. A site has no value where none of that sort was converged, and may have none where its search suggests a lower one, so those that have one needn't be typical. Nor has it one in a method in which the hop is shallow, with a filled level at its start or a counted saddle over the conduction edge or within 0.3 eV of it. Two sites of a cell that give the same values, as where they lead to one form, count once. The methods share their sites, so they can agree on a difference that is only the sites' scatter, and the margin is only about one standard error of a difference. Against the RPA at the same structures, 36 barriers of defects with H were on average 12% lower in r²SCAN, and 7 to 8% in HSE06 and DD-PBE0, while HISS's scattered by 12%. For 24 of bare vacancies, the root mean square difference was 5% in HSE06 and DD-PBE0, 10% in r²SCAN and 14% in HISS. Converged again in cells eight times as large, in r²SCAN at the lower cutoff, 61 barriers moved by 0.10 eV (root mean square; 12% of their mean), and most where the defect rearranges the film widely. Nine more had saddles whose filled level lay over r²SCAN's conduction edge or within 0.3 eV of it, and at least four of those ionised. Even with their electrons kept at the defect, the nine fell by 25% on average (17% in HSE06 at those structures), and two by over 75%. We found no measured barrier or rate that is known to be this defect's, so these values are unchecked. Models of films' anneals and transistors' drift that were built on like calculations have missed their tests against measurements."], "members": [{"member": "In:Ga:Zn = 2:1:0, cooled at 10 K/ps", "note": "Over 27 of 32 sites, with a standard error of about 0.06.", "r²SCAN": 0.55, "HSE06": 0.57, "DD-PBE0": 0.57, "HISS": 0.61, "HSE06, relaxed": 0.57}, {"member": "In:Ga:Zn = 2:1:1, cooled at 10 K/ps", "note": "Over 28 of 32 sites, with a standard error of about 0.05.", "r²SCAN": 0.57, "HSE06": 0.58, "DD-PBE0": 0.59, "HISS": 0.63, "HSE06, relaxed": 0.58}, {"member": "In:Ga:Zn = 4:2:3, cooled at 10 K/ps", "note": "Over 21 of 24 sites, with a standard error of about 0.06.", "r²SCAN": 0.54, "HSE06": 0.56, "DD-PBE0": 0.56, "HISS": 0.58, "HSE06, relaxed": 0.56}, {"member": "In:Ga:Zn = 2:1:2, cooled at 10 K/ps", "note": "Over 26 of 28 sites, with a standard error of about 0.07.", "r²SCAN": 0.58, "HSE06": 0.63, "DD-PBE0": 0.64, "HISS": 0.71, "HSE06, relaxed": 0.64}, {"member": "In:Ga:Zn = 2:1:3, cooled at 10 K/ps", "note": "Over 27 of 28 sites, with a standard error of about 0.06.", "r²SCAN": 0.54, "HSE06": 0.57, "DD-PBE0": 0.57, "HISS": 0.61, "HSE06, relaxed": 0.57}], "agreement": {"margin": 0.1, "all methods": {"on_each_member's_sign": {"agree": 5, "disagree": 0}, "on_each_pair's_order": {"agree": 0, "disagree": 0, "too_close_to_tell": 10}}, "HSE06 against r²SCAN": {"on_each_member's_sign": {"agree": 5, "disagree": 0}, "on_each_pair's_order": {"agree": 0, "disagree": 0, "too_close_to_tell": 10}, "mean_difference": 0.026, "mean_absolute_difference_as_percent_of_the_mean_size": 4.7, "mean_absolute_difference_in_changes_between_members_as_percent_of_their_mean_size": null}, "DD-PBE0 against r²SCAN": {"on_each_member's_sign": {"agree": 5, "disagree": 0}, "on_each_pair's_order": {"agree": 0, "disagree": 0, "too_close_to_tell": 10}, "mean_difference": 0.03, "mean_absolute_difference_as_percent_of_the_mean_size": 5.4, "mean_absolute_difference_in_changes_between_members_as_percent_of_their_mean_size": null}, "HISS against r²SCAN": {"on_each_member's_sign": {"agree": 5, "disagree": 0}, "on_each_pair's_order": {"agree": 0, "disagree": 0, "too_close_to_tell": 10}, "mean_difference": 0.072, "mean_absolute_difference_as_percent_of_the_mean_size": 12.9, "mean_absolute_difference_in_changes_between_members_as_percent_of_their_mean_size": null}, "HSE06, relaxed against r²SCAN": {"on_each_member's_sign": {"agree": 5, "disagree": 0}, "on_each_pair's_order": {"agree": 0, "disagree": 0, "too_close_to_tell": 10}, "mean_difference": 0.028, "mean_absolute_difference_as_percent_of_the_mean_size": 5.0, "mean_absolute_difference_in_changes_between_members_as_percent_of_their_mean_size": null}}}, {"quantity": "the mean over sites of log10 of the rate per second of the lowest hop found at charge +2 (the vacancy moves), at 400 °C", "methods_and_checks": ["Plane-wave PAW DFT, in periodic amorphous cells of about 72 metal atoms that a learned potential quenched and r²SCAN relaxed. r²SCAN found the structures, and the hybrids are single points there. DD-PBE0 has 1/ε∞ of exact exchange, and HISS is a double range-separated hybrid. \"HSE06, relaxed\" is no single point, but has each structure converged again in HSE06. At each charge DFT relaxed starting structures about the site, and for a full shell that stayed there a learned potential proposed more. The lowest form at the site was taken, which needn't be the lowest in the cell. Where hops were searched, it then settled, step by step, into any lower minimum that it reaches with its electrons kept, either over less than 0.2 eV or, if that minimum is no hop away, by a way no higher than its lowest hop. Values are for the settled form unless they say otherwise. A vacancy lies at that O site of the perfect film which is left over when all O are matched to those by the least movement, so it can move while trapped electrons stay on some of the same metals. An ionised one often settles at another site, and its main level then includes that move. Annealing, which wasn't done, would let an ionised one find lower sites and the glass close up further about it, and so raise its levels. A hop moves an O or H by over 1.5 Å to another site, or changes what an H is bonded to. It keeps any trapped electrons at every minimum and saddle on its way, and in r²SCAN has a barrier back of at least 0.15 eV. Its barrier is r²SCAN's highest saddle over the start, with no zero-point energy or correction for images. Where it has several, those within 0.1 eV of that one were tested too, and some lower ones, as where its prefactor is large. Its rate adds the waiting time over any of them that lengthens the wait by a quarter or more in some method. An untested one may still be the slowest. A rate is along that one way, and counts no time in any minimum but the start. A hop's end may fall further. A single hop may be undone, so these aren't the activation energies of diffusion. A hop is a site's lowest of its sort in r²SCAN, even where the defect would sooner ionise. A site has no value where none of that sort was converged, and may have none where its search suggests a lower one, so those that have one needn't be typical. Nor has it one in a method in which the hop is shallow, with a filled level at its start or a counted saddle over the conduction edge or within 0.3 eV of it. Rates are from harmonic transition-state theory with quantum modes and no thermal expansion, times Skodje and Truhlar's tunnelling factor for a parabolic barrier. A prefactor is one saddle's rate divided by exp(−barrier/kT), so it includes the zero-point energy, which the barrier leaves out. Every method's rate has r²SCAN's prefactor, in which any other mode within 15 cm⁻¹ of zero counts as 15. Two sites of a cell that give the same values, as where they lead to one form, count once. The methods share their sites, so they can agree on a difference that is only the sites' scatter, and the margin is only about one standard error of a difference. Against the RPA at the same structures, 36 barriers of defects with H were on average 12% lower in r²SCAN, and 7 to 8% in HSE06 and DD-PBE0, while HISS's scattered by 12%. For 24 of bare vacancies, the root mean square difference was 5% in HSE06 and DD-PBE0, 10% in r²SCAN and 14% in HISS. Converged again in cells eight times as large, in r²SCAN at the lower cutoff, 61 barriers moved by 0.10 eV (root mean square; 12% of their mean), and most where the defect rearranges the film widely. Nine more had saddles whose filled level lay over r²SCAN's conduction edge or within 0.3 eV of it, and at least four of those ionised. Even with their electrons kept at the defect, the nine fell by 25% on average (17% in HSE06 at those structures), and two by over 75%. We found no measured barrier or rate that is known to be this defect's, so these values are unchecked. Models of films' anneals and transistors' drift that were built on like calculations have missed their tests against measurements."], "members": [{"member": "In:Ga:Zn = 2:1:0, cooled at 10 K/ps", "note": "Over 27 of 32 sites, with a standard error of about 0.43. At 2 of the 32 sites the hop is too fast for the theory in some method, and the mean takes its formula's rate all the same, up to kT/h.", "r²SCAN": 9.0, "HSE06": 8.8, "DD-PBE0": 8.8, "HISS": 8.4, "HSE06, relaxed": 8.8}, {"member": "In:Ga:Zn = 2:1:1, cooled at 10 K/ps", "note": "Over 28 of 32 sites, with a standard error of about 0.39. At 1 of the 32 sites the hop is too fast for the theory in some method, and the mean takes its formula's rate all the same, up to kT/h.", "r²SCAN": 8.7, "HSE06": 8.6, "DD-PBE0": 8.5, "HISS": 8.2, "HSE06, relaxed": 8.6}, {"member": "In:Ga:Zn = 4:2:3, cooled at 10 K/ps", "note": "Over 21 of 24 sites, with a standard error of about 0.46.", "r²SCAN": 8.9, "HSE06": 8.8, "DD-PBE0": 8.8, "HISS": 8.6, "HSE06, relaxed": 8.8}, {"member": "In:Ga:Zn = 2:1:2, cooled at 10 K/ps", "note": "Over 24 of 28 sites, with a standard error of about 0.50.", "r²SCAN": 8.6, "HSE06": 8.2, "DD-PBE0": 8.1, "HISS": 7.5, "HSE06, relaxed": 8.1}, {"member": "In:Ga:Zn = 2:1:3, cooled at 10 K/ps", "note": "Over 27 of 28 sites, with a standard error of about 0.41. At 1 of the 28 sites the hop is too fast for the theory in some method, and the mean takes its formula's rate all the same, up to kT/h.", "r²SCAN": 8.7, "HSE06": 8.5, "DD-PBE0": 8.4, "HISS": 8.2, "HSE06, relaxed": 8.4}], "agreement": {"margin": 0.71, "all methods": {"on_each_member's_sign": {"agree": 5, "disagree": 0}, "on_each_pair's_order": {"agree": 0, "disagree": 0, "too_close_to_tell": 10}}, "HSE06 against r²SCAN": {"on_each_member's_sign": {"agree": 5, "disagree": 0}, "on_each_pair's_order": {"agree": 0, "disagree": 0, "too_close_to_tell": 10}, "mean_difference": -0.2, "mean_absolute_difference_as_percent_of_the_mean_size": 2.3, "mean_absolute_difference_in_changes_between_members_as_percent_of_their_mean_size": null}, "DD-PBE0 against r²SCAN": {"on_each_member's_sign": {"agree": 5, "disagree": 0}, "on_each_pair's_order": {"agree": 0, "disagree": 0, "too_close_to_tell": 10}, "mean_difference": -0.26, "mean_absolute_difference_as_percent_of_the_mean_size": 3.0, "mean_absolute_difference_in_changes_between_members_as_percent_of_their_mean_size": null}, "HISS against r²SCAN": {"on_each_member's_sign": {"agree": 5, "disagree": 0}, "on_each_pair's_order": {"agree": 0, "disagree": 0, "too_close_to_tell": 10}, "mean_difference": -0.6, "mean_absolute_difference_as_percent_of_the_mean_size": 6.8, "mean_absolute_difference_in_changes_between_members_as_percent_of_their_mean_size": null}, "HSE06, relaxed against r²SCAN": {"on_each_member's_sign": {"agree": 5, "disagree": 0}, "on_each_pair's_order": {"agree": 0, "disagree": 0, "too_close_to_tell": 10}, "mean_difference": -0.24, "mean_absolute_difference_as_percent_of_the_mean_size": 2.7, "mean_absolute_difference_in_changes_between_members_as_percent_of_their_mean_size": null}}}, {"quantity": "the mean over sites of the barrier of the lowest hop found at charge 0 (the vacancy moves), in eV", "methods_and_checks": ["Plane-wave PAW DFT, in periodic amorphous cells of about 72 metal atoms that a learned potential quenched and r²SCAN relaxed. r²SCAN found the structures, and the hybrids are single points there. DD-PBE0 has 1/ε∞ of exact exchange, and HISS is a double range-separated hybrid. \"HSE06, relaxed\" is no single point, but has each structure converged again in HSE06. At each charge DFT relaxed starting structures about the site, and for a full shell that stayed there a learned potential proposed more. The lowest form at the site was taken, which needn't be the lowest in the cell. Where hops were searched, it then settled, step by step, into any lower minimum that it reaches with its electrons kept, either over less than 0.2 eV or, if that minimum is no hop away, by a way no higher than its lowest hop. Values are for the settled form unless they say otherwise. A vacancy lies at that O site of the perfect film which is left over when all O are matched to those by the least movement, so it can move while trapped electrons stay on some of the same metals. An ionised one often settles at another site, and its main level then includes that move. Annealing, which wasn't done, would let an ionised one find lower sites and the glass close up further about it, and so raise its levels. A hop moves an O or H by over 1.5 Å to another site, or changes what an H is bonded to. It keeps any trapped electrons at every minimum and saddle on its way, and in r²SCAN has a barrier back of at least 0.15 eV. Its barrier is r²SCAN's highest saddle over the start, with no zero-point energy or correction for images. Where it has several, those within 0.1 eV of that one were tested too, and some lower ones, as where its prefactor is large. Its rate adds the waiting time over any of them that lengthens the wait by a quarter or more in some method. An untested one may still be the slowest. A rate is along that one way, and counts no time in any minimum but the start. A hop's end may fall further. A single hop may be undone, so these aren't the activation energies of diffusion. A hop is a site's lowest of its sort in r²SCAN, even where the defect would sooner ionise. A site has no value where none of that sort was converged, and may have none where its search suggests a lower one, so those that have one needn't be typical. Nor has it one in a method in which the hop is shallow, with a filled level at its start or a counted saddle over the conduction edge or within 0.3 eV of it. Two sites of a cell that give the same values, as where they lead to one form, count once. The methods share their sites, so they can agree on a difference that is only the sites' scatter, and the margin is only about one standard error of a difference. Against the RPA at the same structures, 36 barriers of defects with H were on average 12% lower in r²SCAN, and 7 to 8% in HSE06 and DD-PBE0, while HISS's scattered by 12%. For 24 of bare vacancies, the root mean square difference was 5% in HSE06 and DD-PBE0, 10% in r²SCAN and 14% in HISS. Converged again in cells eight times as large, in r²SCAN at the lower cutoff, 61 barriers moved by 0.10 eV (root mean square; 12% of their mean), and most where the defect rearranges the film widely. Nine more had saddles whose filled level lay over r²SCAN's conduction edge or within 0.3 eV of it, and at least four of those ionised. Even with their electrons kept at the defect, the nine fell by 25% on average (17% in HSE06 at those structures), and two by over 75%. We found no measured barrier or rate that is known to be this defect's, so these values are unchecked. Models of films' anneals and transistors' drift that were built on like calculations have missed their tests against measurements."], "members": [{"member": "In:Ga:Zn = 2:1:0, cooled at 10 K/ps", "note": "Over 16 of 32 sites, with a standard error of about 0.15. In r²SCAN the defect would probably ionise first at 16 of them, and the hop is shallow at 14 of them, where a larger cell would probably lower its barrier.", "DD-PBE0": 2.06}, {"member": "In:Ga:Zn = 2:1:1, cooled at 10 K/ps", "note": "Over 21 of 32 sites, with a standard error of about 0.16. In r²SCAN the defect would probably ionise first at 21 of them, and the hop is shallow at 18 of them, where a larger cell would probably lower its barrier.", "DD-PBE0": 1.97}, {"member": "In:Ga:Zn = 4:2:3, cooled at 10 K/ps", "note": "Over 17 of 24 sites, with a standard error of about 0.11. In r²SCAN the defect would probably ionise first at 16 of them, and the hop is shallow at 17 of them, where a larger cell would probably lower its barrier.", "DD-PBE0": 1.8}, {"member": "In:Ga:Zn = 2:1:2, cooled at 10 K/ps", "note": "Over 15 of 28 sites, with a standard error of about 0.13. In r²SCAN the defect would probably ionise first at 15 of them, and the hop is shallow at 15 of them, where a larger cell would probably lower its barrier.", "DD-PBE0": 2.09}, {"member": "In:Ga:Zn = 2:1:3, cooled at 10 K/ps", "note": "Over 16 of 28 sites, with a standard error of about 0.15. In r²SCAN the defect would probably ionise first at 15 of them, and the hop is shallow at 12 of them, where a larger cell would probably lower its barrier.", "DD-PBE0": 1.6}]}, {"quantity": "the mean over sites of log10 of the rate per second of the lowest hop found at charge 0 (the vacancy moves), at 400 °C", "methods_and_checks": ["Plane-wave PAW DFT, in periodic amorphous cells of about 72 metal atoms that a learned potential quenched and r²SCAN relaxed. r²SCAN found the structures, and the hybrids are single points there. DD-PBE0 has 1/ε∞ of exact exchange, and HISS is a double range-separated hybrid. \"HSE06, relaxed\" is no single point, but has each structure converged again in HSE06. At each charge DFT relaxed starting structures about the site, and for a full shell that stayed there a learned potential proposed more. The lowest form at the site was taken, which needn't be the lowest in the cell. Where hops were searched, it then settled, step by step, into any lower minimum that it reaches with its electrons kept, either over less than 0.2 eV or, if that minimum is no hop away, by a way no higher than its lowest hop. Values are for the settled form unless they say otherwise. A vacancy lies at that O site of the perfect film which is left over when all O are matched to those by the least movement, so it can move while trapped electrons stay on some of the same metals. An ionised one often settles at another site, and its main level then includes that move. Annealing, which wasn't done, would let an ionised one find lower sites and the glass close up further about it, and so raise its levels. A hop moves an O or H by over 1.5 Å to another site, or changes what an H is bonded to. It keeps any trapped electrons at every minimum and saddle on its way, and in r²SCAN has a barrier back of at least 0.15 eV. Its barrier is r²SCAN's highest saddle over the start, with no zero-point energy or correction for images. Where it has several, those within 0.1 eV of that one were tested too, and some lower ones, as where its prefactor is large. Its rate adds the waiting time over any of them that lengthens the wait by a quarter or more in some method. An untested one may still be the slowest. A rate is along that one way, and counts no time in any minimum but the start. A hop's end may fall further. A single hop may be undone, so these aren't the activation energies of diffusion. A hop is a site's lowest of its sort in r²SCAN, even where the defect would sooner ionise. A site has no value where none of that sort was converged, and may have none where its search suggests a lower one, so those that have one needn't be typical. Nor has it one in a method in which the hop is shallow, with a filled level at its start or a counted saddle over the conduction edge or within 0.3 eV of it. Rates are from harmonic transition-state theory with quantum modes and no thermal expansion, times Skodje and Truhlar's tunnelling factor for a parabolic barrier. A prefactor is one saddle's rate divided by exp(−barrier/kT), so it includes the zero-point energy, which the barrier leaves out. Every method's rate has r²SCAN's prefactor, in which any other mode within 15 cm⁻¹ of zero counts as 15. Two sites of a cell that give the same values, as where they lead to one form, count once. The methods share their sites, so they can agree on a difference that is only the sites' scatter, and the margin is only about one standard error of a difference. Against the RPA at the same structures, 36 barriers of defects with H were on average 12% lower in r²SCAN, and 7 to 8% in HSE06 and DD-PBE0, while HISS's scattered by 12%. For 24 of bare vacancies, the root mean square difference was 5% in HSE06 and DD-PBE0, 10% in r²SCAN and 14% in HISS. Converged again in cells eight times as large, in r²SCAN at the lower cutoff, 61 barriers moved by 0.10 eV (root mean square; 12% of their mean), and most where the defect rearranges the film widely. Nine more had saddles whose filled level lay over r²SCAN's conduction edge or within 0.3 eV of it, and at least four of those ionised. Even with their electrons kept at the defect, the nine fell by 25% on average (17% in HSE06 at those structures), and two by over 75%. We found no measured barrier or rate that is known to be this defect's, so these values are unchecked. Models of films' anneals and transistors' drift that were built on like calculations have missed their tests against measurements."], "members": [{"member": "In:Ga:Zn = 2:1:0, cooled at 10 K/ps", "note": "Over 16 of 32 sites, with a standard error of about 1.10. In r²SCAN the defect would probably ionise first at 16 of them, and the hop is shallow at 14 of them, where a larger cell would probably lower its barrier.", "DD-PBE0": -2.0}, {"member": "In:Ga:Zn = 2:1:1, cooled at 10 K/ps", "note": "Over 21 of 32 sites, with a standard error of about 1.07. In r²SCAN the defect would probably ionise first at 21 of them, and the hop is shallow at 18 of them, where a larger cell would probably lower its barrier.", "DD-PBE0": -0.5}, {"member": "In:Ga:Zn = 4:2:3, cooled at 10 K/ps", "note": "Over 17 of 24 sites, with a standard error of about 0.78. In r²SCAN the defect would probably ionise first at 16 of them, and the hop is shallow at 17 of them, where a larger cell would probably lower its barrier.", "DD-PBE0": 0.5}, {"member": "In:Ga:Zn = 2:1:2, cooled at 10 K/ps", "note": "Over 15 of 28 sites, with a standard error of about 0.98. In r²SCAN the defect would probably ionise first at 15 of them, and the hop is shallow at 15 of them, where a larger cell would probably lower its barrier.", "DD-PBE0": -1.4}, {"member": "In:Ga:Zn = 2:1:3, cooled at 10 K/ps", "note": "Over 16 of 28 sites, with a standard error of about 1.07. In r²SCAN the defect would probably ionise first at 15 of them, and the hop is shallow at 12 of them, where a larger cell would probably lower its barrier.", "DD-PBE0": 1.7}]}]}